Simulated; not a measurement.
{"formula": "MgCdTe2", "space_group": "Cm", "property": "point defect", "of": {"defect": "In on Cd's site", "site": ["Cd", "2a", 0.7504, 0, 0.2471]}, "method": {"name": "HSE06 supercell at one k-point, with the atoms held where r²SCAN+rVV10 left them after a search in PBEsol, and corrected for its size", "program": "VASP 6.6.1, with our DFT code for the band gap and the permittivities, and pydefect 0.10.1 for the correction", "known_error": "Twenty donors' levels were 0.13 eV from measured ones on average, but the eight deeper than 0.1 eV were 0.3 off and the worst 1.2."}, "notes": ["Charges from +1 to −1 were calculated, in a supercell of 48 atoms whose images lie 12.1 Å apart. There, at one mean-value k-point, away from Γ, VASP relaxed 13 defect structures with PBEsol, and then, with r²SCAN+rVV10, the best at each charge that the defect held. A relaxation stops, often at its first step in the second functional, once it is predicted to gain under 4 meV more in the first or 8 meV in the second, and that gain is counted. One that runs out of steps may have up to 50 meV left. The size correction (after Kumagai and Oba) uses a static permittivity of 8.6 to 8.7 by axis. Of two sites it is on the one that is lowest at a charge of +1, by 0.00 eV in PBEsol. Its other charges were started only there, and on another site its levels may differ.", "The remaining notes are on the crystal's structure and ground state.", "The gap in r²SCAN+rVV10 is typically 20 to 30% too narrow, by our tests.", "With spin–orbit coupling a gap in r²SCAN+rVV10 is usually too narrow, so it needn't be nearer the real one than the gap without."], "caution": "Some of these results are doubtful; see the notes after them.", "structure": {"cell": {"a": 15.197, "b": 4.586, "c": 7.92, "beta": 100.07}, "sites": [["Mg", "2a", 0, 0, 0], ["Mg", "2a", 0.2507, 0, 0.7508], ["Cd", "2a", 0.5011, 0, 0.5003], ["Cd", "2a", 0.7504, 0, 0.2471], ["Te", "2a", 0.065, 0, 0.6922], ["Te", "2a", 0.3123, 0, 0.4398], ["Te", "2a", 0.5613, 0, 0.1826], ["Te", "2a", 0.814, 0, 0.9322]], "relaxed_in": "r²SCAN+rVV10", "starting_structure": "a calculated one from the Alexandria database"}, "values": {"host_band_gap_eV": 2.39, "stable_charges": null, "transition_levels": [{"charges": "+1/-1", "above_valence_band_eV": null, "below_conduction_band_eV": null}]}, "ground_state": {"method": "r²SCAN+rVV10", "program": "our DFT code", "energy_above_hull_meV_per_atom": 2, "magnetic_order": "none"}, "notes_on_the_results": {"notes": ["VASP then ran HSE06 on four of the defect's structures and on the perfect cell, with the atoms held. Those are the states that were stable in r²SCAN or might become so, and the hybrid hasn't tested any other charge. The valence-band top is the perfect cell's highest level, moved by r²SCAN's step from its k-point to the true top, and the gap of 2.4 eV is HSE06's by our DFT code. These values leave out spin–orbit coupling, which narrows the ground state's gap by 0.25 eV.", "As the Fermi level rises through the gap, the defect's charge seems to go from +1 to −1. (+1/−1) isn't settled: at a charge of 0, the study in r²SCAN, with self-interaction taken out, traps its electron, and the hybrid binds it less than that study does, and by under 0.6 eV if at all, on a structure from that study. Whatever that state's energy, the charges +1 and −1 cross 2.08 eV above the valence-band top and 0.31 eV below the conduction-band bottom, so the donor level is at least that deep. The charge of −1 may not be stable at all, since the state at a charge of 0 may lie lower.", "Counting from the valence-band top, the study from r²SCAN+rVV10's energies, in the same gap, has (+1/0) at 1.78 eV; (0/−1) unsettled at 2.21 eV. That study's energy at a charge of 0 isn't plain r²SCAN's, whose self-interaction tends to spread a carrier. The trapped electron's energy is taken from its orbital, as calculated in the same structure without that carrier. Not all of that study's levels are settled.", "At a charge of +1, it has 4 Te at 2.80 Å, where Cd had 4 Te at 2.83 Å. At a charge of −1, it has 3 Te at 3.03 to 3.06 Å, 2 Mg at 3.18 to 3.22 Å and 1 Cd at 3.35 Å, where Cd had 4 Te at 2.83 Å (of which 1 Te is now 4.30 Å away), and lies 2.0 Å off the site.", "With self-interaction taken out, the study in r²SCAN traps an electron 0.61 eV from the conduction-band bottom, at a charge of 0. Methods can differ by half an eV or more on such a carrier, even on one structure.", "These further numbers aren't settled. A state at a charge of 0 isn't counted, since a carrier is bound less than in r²SCAN with its self-interaction taken out. If it is counted, then by HSE06's own states, at +1, 0 and −1, the metastable (+1/0) lies 0.28 eV below the conduction-band bottom.", "At a charge of −1 it has moved so far that it is really an interstitial beside a vacancy. Only the nearest neighbours are listed, so longer bonds may be left out."]}, "run_times": {"this_property": ["Our DFT code, r²SCAN single point, 2 runs (8 atoms): 9 s (36 k-points) and 25 s (128 k-points) on 4 vCPUs.", "Our DFT code, r²SCAN single point with band energies (8 atoms, 36 k-points, bands at 100 k-points): 13 s on 16 vCPUs (AMD EPYC).", "Our DFT code, r²SCAN single point with band energies, 4 runs (8 atoms): from 8 s (36 k-points, bands at 10 k-points) to 24 s (80 k-points, bands at 4 k-points) on 4 vCPUs (AMD EPYC), summing to 51 s.", "Our DFT code, HSE06 single point with band energies (8 atoms, 36 k-points, bands at 1 k-point): 64 s on 16 vCPUs (AMD EPYC).", "Our DFT code, r²SCAN DFPT Γ-point phonons, permittivity and Born charges with their ground state (8 atoms, 72 k-points, further k-points of its own for the field's response): 1.8 min on 16 vCPUs (AMD EPYC).", "pydefect, finite-size charge corrections, 20 runs: 2 to 3 s each on 4 vCPUs (AMD EPYC), summing to 45 s.", "Its runs, timed or not, include those on the perfect crystal, and the semilocal search for the defect's structures."]}}